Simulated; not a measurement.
{"formula": "Cu2ZnSnSe3S", "space_group": "Cm", "property": "quasiparticle band gap", "method": {"name": "G₀W₀ from HSE06 with the DFT code's correction for the incomplete basis, without phonons or spin–orbit coupling", "program": "The DFT code, with the basis correction from", "known_error": "In our tests on 40 compounds of Cu, G₀W₀ from HSE06 with the basis correction and the self-energy's diagonal alone missed 27 measured band gaps by 0.2 eV on average (by 5% in the median) and by 0.9 at worst, and was too wide in 20 and too narrow in 7. It lay from 0.15 eV above to 0.96 eV above the 13 measured optical gaps, which excitons can lower, and differed from them by 14% in the median. Spin–orbit coupling was included in 1 of those tests."}, "notes": ["Spin–orbit coupling on Sn can narrow the gap by tenths of an eV or more where its p or d states form a band edge, above all a degenerate one.", "The remaining notes are on the crystal's structure and ground state.", "r²SCAN puts Cu's and Ag's filled d levels too high, so such a compound's gap is typically 0.6 to 1.1 eV too narrow, and can close."], "structure": {"cell": {"a": 7.919, "b": 7.966, "c": 6.894, "beta": 125.12}, "sites": [["Cu", "4b", 0, 0.2357, 0], ["Zn", "2a", -0.0032, 0, 0.4789], ["Sn", "2a", 0.4885, 0, 0.4852], ["Se", "2a", 0.615, 0, 0.2141], ["Se", "4b", 0.1282, 0.24, 0.7553], ["S", "2a", 0.1062, 0, 0.2249]], "relaxed_in": "r²SCAN", "starting_structure": "a calculated one from the Materials Project"}, "values": {"band_gap_eV": 1.0, "gap_type": "direct", "valence_top_at": "Γ", "conduction_bottom_at": "Γ", "least_direct_gap_eV": 1.0, "numerical_error_eV": 0.26, "quasiparticle_weight_at_valence_top": 0.73, "quasiparticle_weight_at_conduction_bottom": 0.78, "gap_between_the_same_states_in_HSE06_eV": 0.72, "gap_between_the_same_states_with_bare_exchange_eV": 7.2, "band_gap_with_spin_orbit_eV": null}, "measured": ["Measured on Cu2ZnSn(S0.25Se0.75)4 (alloy, kesterite, I-4): optical gap 1.1 eV (film, solar cell absorber, S/(S+Se) ratio by EDS, external quantum efficiency)."], "ground_state": {"method": "r²SCAN", "program": "dft", "energy_above_hull_meV_per_atom": 20, "band_gap_eV": 0.0, "band_gap_with_spin_orbit_eV": 0.0, "magnetic_order": "none"}, "notes_on_the_results": {"notes": ["On 72 k-points, with the screening and the empty bands cut off at 100 eV, G₀W₀'s gap is an unconverged 0.66 eV between the final edge states. Extrapolating the mesh, from 32 and 72 points, changes that by +0.06 eV. The DFT code's own correction for the incomplete basis, taken from two further runs on that finer mesh, one without it and one with it and with the program's own choice of bands and screening cutoff, changes it by +0.29 eV. The numerical error is about ±0.26 eV, mostly from the basis. The basis's share of that error isn't measured for this crystal, but is taken as 40% of the correction, and at least 0.25 eV.", "The compact d levels of Cu and Zn converge very slowly with the basis in GW, so where they form a band edge, the gap rests on the DFT code's correction for that basis, and may be off by a few tenths of an eV. Its accuracy isn't established for Zn, where the error may be larger.", "The gap with spin–orbit coupling isn't given. The coupling's effect is taken from r²SCAN's band edges, and without a hybrid the crystal has hardly any gap.", "As is usual, this G₀W₀ takes only the self-energy's diagonal, and linearises the quasiparticle equation. The weights Z are from the runs without the basis correction.", "The DFT code gives the quasiparticle levels and their correction for the basis, and our own scripts extrapolate them in k-points and interpolate them onto a denser mesh of k-points."]}, "run_times": {"this_property": ["G₀W₀@HSE06 quasiparticle energies with their ground state (8 atoms, 32 k-points, 463 bands, 100 eV screening cutoff): 44 s on 16 vCPUs (AMD EPYC).", "G₀W₀@HSE06 quasiparticle energies with their ground state (8 atoms, 72 k-points, 463 bands, 100 eV screening cutoff): 48 s on 60 vCPUs (Intel Xeon).", "r²SCAN single point with band energies (8 atoms, 245 k-points, bands at 30 k-points): 33 s on 4 vCPUs (AMD EPYC).", "G₀W₀@HSE06 quasiparticle energies without the basis correction, with their ground state (8 atoms, 72 k-points, 463 bands, 100 eV screening cutoff): 4.1 min on 4 vCPUs (Intel Xeon).", "G₀W₀@HSE06 quasiparticle energies with the basis correction, with their ground state (8 atoms, 72 k-points, 301 bands, 100 eV screening cutoff): 3.2 min on 4 vCPUs (Intel Xeon).", "Together these used 91 vCPU-minutes."]}}